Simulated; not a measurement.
{"formula": "ZrNiB4", "space_group": "Cmmm", "property": "plasma frequency and Fermi velocity", "method": {"name": "r²SCAN", "program": "The DFT code and BoltzTraP2 26.3.1", "known_error": "In our tests on 28 metals, its plasma frequencies missed the measured ones by 13% in the median and were mostly too high, most of all in the magnets Fe and FeSn, at 1.7 and 2.6 times the measured."}, "notes": ["BoltzTraP2 interpolated the bands from 2172 irreducible k-points. The sums over the Fermi surface are at 300 K, without spin–orbit coupling. The plasma frequency is Drude's, unscreened. All electrons are taken to have one mean free path λ, which isn't calculated. Correlations that make electrons heavier are left out."], "values": {"plasma_frequency_eV": 3.46, "rms_fermi_velocity_1e5_m_per_s": 3.71, "resistivity_times_mean_free_path_1e-16_ohm_m2": 16.7, "lowest_plasma_frequency_eV": 2.83, "highest_plasma_frequency_eV": 4.17, "resistivity_times_mean_free_path_along_best_axis_1e-16_ohm_m2": 12.2, "resistivity_times_mean_free_path_along_worst_axis_1e-16_ohm_m2": 22.2}, "structure": {"cell": {"a": 7.129, "b": 9.119, "c": 3.272}, "sites": [["Zr", "4i", 0, 0.1966, 0], ["Ni", "4g", 0.3227, 0, 0], ["B", "4h", 0.1213, 0, 0.5], ["B", "4j", 0, 0.4057, 0.5], ["B", "8q", 0.2241, 0.3415, 0.5]], "relaxed_in": "r²SCAN", "starting_structure": "a calculated one, made by putting other elements into a structure from the Materials Project or the Crystallography Open Database and relaxing it with the learned potential PET-OMat"}, "ground_state": {"method": "r²SCAN", "program": "dft", "energy_above_hull_meV_per_atom": 9, "magnetic_order": "none"}, "notes_on_the_results": {"notes": ["The plasma frequency is 4.17 eV along c, 3.24 along b and 2.83 along a, with a root mean square of 3.46. On their own k-mesh, these sums have 0.29 states per eV and atom at the Fermi level.", "The resistivity times λ is 12.2 × 10⁻¹⁶ Ω m² along c, 19.0 along b and 22.2 along a, with a harmonic mean of 16.7."]}, "run_times": {"this_property": ["r²SCAN single point with band energies, 6 runs (12 atoms, 432 k-points): from 13 s (bands at 320 k-points) to 52 s (bands at 833 k-points) on 4 vCPUs, summing to 2.6 min.", "r²SCAN single point with band energies, 2 runs (12 atoms, 432 k-points, bands at 1,086 k-points): 3 s each on one H100 GPU.", "BoltzTraP2, band interpolation and Boltzmann transport, 4 runs (12 atoms, 6 bands): from 5 s (325 irreducible k-points) to 28 s (2,172 irreducible k-points) on 4 vCPUs (Intel Xeon), summing to 45 s.", "Together these used 14 vCPU-minutes and 6 s of an H100."]}}